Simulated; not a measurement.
{"formula": "Tl2PdCl4", "space_group": "P4/mmm", "property": "relaxed structure and formation energy", "method": {"name": "r²SCAN+rVV10", "program": "our DFT code", "known_error": "On compounds with a large volume per atom in our tests, it missed measured formation enthalpies by 0.06 eV per atom and volumes by 1.7% on average. Its competing phases and elements may have used any of our builds. Put on one zero, their energies agreed within 0.13 meV per atom in nine of ten, but about one magnetic run in fifty ended in another state."}, "notes": ["A learned potential took the relaxation's first steps, and DFT finished it. No distortion of lower symmetry was looked for, except any that an order of spins or orbitals brings, so the crystal may be unstable against one.", "The values with spin–orbit coupling rest on a further run, with no atom moved. All the others leave it out. In our tests on six compounds, our DFT code and VASP differed by 0.01 eV per atom on average in the coupling's effect on the formation energy.", "The hull is built from a list of measured and predicted phases of these elements, in the same method. Most of those were relaxed by a learned potential and then loosely by DFT, which in a few left the potential's cell as it was.", "In our tests the cohesive energies of 22 transition metals missed by 0.4 eV per atom on average, and a compound carries its elements' errors in proportion.", "Without spin–orbit coupling, which lowers free atoms of Tl, Pb, Bi and Po, the cohesive energy is too high.", "Through its 8 Cl, Tl shares faces with 2 Tl, edges with 4 Tl and 4 Pd, and corners with 8 Tl. Through its 4 Cl, Pd shares edges with 8 Tl.", "Our list of phases has no other structure of this formula, so none was compared."], "caution": "Some of these results are doubtful; see the notes after them.", "values": {"formation_energy_eV_per_atom": -1.017, "energy_above_hull_meV_per_atom": 11, "cohesive_energy_eV_per_atom": 3.07, "band_gap_eV": 0.92, "gap_is_direct": false, "least_direct_gap_eV": 1.62, "density_g_per_cm3": 5.26, "volume_Å3_per_atom": 29.62, "magnetic_order": "none", "formation_energy_with_spin_orbit_eV_per_atom": -0.964, "band_gap_with_spin_orbit_eV": 0.91, "least_direct_gap_with_spin_orbit_eV": 1.57, "dimensions_of_bonding": 3, "is_polar": false, "nearest_neighbours_Å": {"Pd–Cl": 2.32, "Tl–Cl": 3.25}, "neighbours": {"Tl": "8 Cl at 3.25 Å [TlCl₈ cube]", "Pd": "4 Cl at 2.32 Å [PdCl₄ square]", "Cl": "1 Pd at 2.32 Å and 4 Tl at 3.25 Å"}, "lowest_mixture_of_other_formulas": [{"formula": "Tl3PdCl5", "space_group": "Pbca", "share_of_atoms": 0.643, "formation_energy_eV_per_atom": -1.075, "structure_is_from": "the Materials Project"}, {"formula": "TlPdCl3", "space_group": "Pm-3m", "share_of_atoms": 0.357, "formation_energy_eV_per_atom": -0.945, "structure_is_from": "our own calculations"}], "energy_above_that_mixture_meV_per_atom": 11}, "measured": ["Measured at an unlisted temperature: a = 7.163 Å and c = 4.282 Å (Schüpp and Keller, Zeitschrift für anorganische und allgemeine Chemie 625, 379, 1999; COD 1521908). The relaxed volume is 5.6% smaller. In the measured cell, the relaxed fractional coordinates put every atom within 0.04 Å of its measured place.", "Measured: volume 31.39 Å³/atom (diffraction)."], "structure": {"cell": {"a": 7.081, "c": 4.136}, "sites": [["Tl", "2e", 0, 0.5, 0.5], ["Pd", "1a", 0, 0, 0], ["Cl", "4j", 0.2312, 0.2312, 0]], "relaxed_in": "r²SCAN+rVV10", "before_relaxation": {"source": "a measured one from the Crystallography Open Database", "space_group": "P4/mmm", "cell": {"a": 7.163, "c": 4.282}, "sites": [["Tl", "2e", 0, 0.5, 0.5], ["Pd", "1a", 0, 0, 0], ["Cl", "4j", 0.2278, 0.2278, 0]]}}, "notes_on_the_results": {"notes": ["Its volume ends 6% smaller than in the measured structure from which it began, which is beyond the usual error.", "The formation energy is relative to hcp Tl, fcc Pd (ferromagnetic in r²SCAN+rVV10, unlike the real metal; the moments lower that metal by about 10 meV per Pd atom) and Cl₂ molecules.", "The relaxed crystal is itself among the listed phases, one from the Materials Project, and the Materials Project or the COD lists a sample in its space group.", "No moments survive from a start with parallel spins.", "The band gap is indirect, from Γ to M. The least direct gap lies at a point near k = (0.5, 0.5, 0.19). Here k is in the reciprocal axes of the conventional cell.", "In our tests on compounds of Rh, Ir, Pd, Pt or Au with oxygen or a halogen, so narrow a gap in r²SCAN+rVV10 was typically 45 to 65% narrower than HSE06's, which may itself be too wide."]}, "run_times": {"relaxation_and_ground_state": ["Our DFT code, r²SCAN+rVV10 single point, 3 runs (7 atoms): from 6 s (54 k-points) to 15 s (192 k-points) on 4 vCPUs, summing to 32 s.", "Our DFT code, r²SCAN+rVV10 relaxation, 2 runs (7 atoms): 12 s (80 k-points, 2 steps) and 20 s (48 k-points, 7 steps) on 4 vCPUs (Intel Xeon).", "Our DFT code, r²SCAN+rVV10 relaxation (7 atoms, 180 k-points, 2 steps): 6 s on 16 vCPUs (AMD EPYC).", "Our DFT code, r²SCAN+rVV10 single point with band energies, 3 runs (7 atoms, 108 k-points): from 8 s (bands at 6 k-points) to 18 s (bands at 74 k-points) on 4 vCPUs, summing to 36 s.", "Our DFT code, r²SCAN+rVV10+SOC single point with band energies (7 atoms, 54 k-points, bands at 13 k-points): 7 s on 16 vCPUs (AMD EPYC).", "Together these used 10 vCPU-minutes."]}}